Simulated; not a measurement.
{"formula": "MnRuO4", "space_group": "I4_1md", "property": "electric field gradients and quadrupole couplings", "method": {"name": "r²SCAN+U (U = 1.7 eV on Mn)", "program": "dft", "known_error": "In our tests on 74 crystals, none a known magnet or with a U, 83 quadrupole couplings lay typically 10% from the measured ones, but small ones can be far off, and in four salts with nearly degenerate d orbitals Fe's Mössbauer splittings were mostly 1.6 to 3 times too large."}, "notes": ["The gradients are for atoms at rest. Vzz is the tensor's principal value of largest size. A coupling is the size of eQVzz/h, for the isotope's tabulated quadrupole moment Q (Stone, IAEA, INDC(NDS)-0833, 2021). A site's number counts its element's sites in the structure's order.", "The gradients are those of the magnetic state, whose order, uneven filling of the orbitals or slight distortion can give a site a gradient or an asymmetry that the structure's symmetry forbids. Where it makes a site's atoms differ, the largest is given. An NQR line leaves out the hyperfine field of that order, which would split it.", "The remaining notes are on the crystal's structure and ground state.", "r²SCAN+U can choose the wrong magnetic order, or give one to a crystal that really has none."], "caution": "Some of these results are doubtful; see the notes after them.", "structure": {"cell": {"a": 6.332, "c": 5.966}, "sites": [["Mn", "4a", 0, 0, 0], ["Ru", "4a", 0, 0, 0.498], ["O", "8b", 0, 0.1955, 0.238], ["O", "8b", 0, 0.1944, 0.752]], "relaxed_in": "r²SCAN+U (U = 1.7 eV on Mn)", "starting_structure": "a calculated one from the Alexandria database"}, "values": {"sites": {"Mn": {"Vzz_1e21_V_per_m2": 2.63, "asymmetry": 0.96, "Vzz_axis": "at right angles to c", "isotope": "55Mn", "quadrupole_coupling_size_MHz": 21.0, "highest_NQR_line_MHz": 5.58}, "Ru": {"Vzz_1e21_V_per_m2": 13.0, "asymmetry": 0.38, "isotope": "101Ru", "quadrupole_coupling_size_MHz": 144, "highest_NQR_line_MHz": 42.2}, "O1": {"Vzz_1e21_V_per_m2": -9.09, "asymmetry": 0.35, "isotope": "17O", "quadrupole_coupling_size_MHz": 5.63, "highest_NQR_line_MHz": 1.65}, "O2": {"Vzz_1e21_V_per_m2": -7.07, "asymmetry": 0.35, "isotope": "17O", "quadrupole_coupling_size_MHz": 4.38, "highest_NQR_line_MHz": 1.28}}}, "ground_state": {"method": "r²SCAN+U", "program": "dft", "energy_above_hull_meV_per_atom": 7, "magnetic_order": "antiferromagnetic", "kind_of_order_is_decided_in_this_method": false}, "notes_on_the_results": {"notes": ["By Löwdin's projections, Mn's d orbitals hold 4.95 electrons, and dxy + dx²−y² − (dxz + dyz)/2 − dz² is +0.05, with z along the axis of Vzz. These counts move charge from anions to cations, so they compare only between sites with like neighbours, and to about 0.03 electron. A positive imbalance makes Vzz more positive, but uneven p orbitals, which aren't counted, often outweigh it.", "Where the asymmetry is near 1, Vzz's sign and axis say little.", "The remaining notes are on the crystal's structure and ground state.", "The magnetic order is undecided.", "The electrons with a U may settle in several states, and this is the lowest that a search found in this cell.", "The crystal has moments on Ru, which has no U, and in our tests on such compounds so narrow a gap in r²SCAN+U was typically a seventh of HSE06's.", "The ground state leaves out spin–orbit coupling, which is strong on Ru, and can change or remove the moments, and with them the order and any gap.", "The search for the ground state also went on from the structure and moments of another calculation of this crystal, which had ended lower than its usual starts, and whose times aren't counted here. That calculation began from its own structure, in space group I4_1md, which may have been a measured one."]}, "run_times": {"this_property": ["r²SCAN+U single point with electric field gradients (12 atoms, 7×7×7 k-mesh, spin-polarised): 52 s on 16 vCPUs (Intel Xeon).", "r²SCAN+U single point (12 atoms, 7×7×7 k-mesh, spin-polarised): 66 s on 16 vCPUs (Intel Xeon).", "Together these used 31 vCPU-minutes."]}}